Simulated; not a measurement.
{"formula": "La3BeTiS7", "space_group": "P6_3", "property": "vacancy", "of": {"defect": "Ti vacancy", "charge": 0}, "method": {"name": "r²SCAN supercell, relaxed in a fixed cell", "program": "dft", "known_error": "In 25 pure metals the vacancy's energy was 0.3 eV from the measured one on average and up to 1.1 eV off, and five vacancies other than O's in compounds with a gap were 0.2 to 1.1 eV too low; no alloy or metallic compound was checked, and of magnetic compounds only two oxides, whose O vacancies were 0.3 and 0.9 eV too high."}, "notes": ["Only the neutral defect was calculated, though in a crystal with a gap a charged one may cost less.", "The remaining notes are on the crystal's structure and ground state.", "r²SCAN can choose the wrong magnetic order, or give one to a crystal that really has none."], "caution": "Some of these results are doubtful; see the notes after them.", "values": {"formation_energy_with_its_atom_put_in_its_element_eV": null, "element_as": null, "change_of_net_moment_muB": null}, "structure": {"cell": {"a": 10.312, "c": 5.852}, "sites": [["La", "6c", 0.1368, 0.3916, 0], ["Be", "2b", "1/3", "2/3", 0.4119], ["Ti", "2a", 0, 0, 0.2741], ["S", "2b", "1/3", "2/3", 0.7673], ["S", "6c", 0.0771, 0.2232, 0.527], ["S", "6c", 0.115, 0.597, 0.2834]], "relaxed_in": "r²SCAN", "starting_structure": "a calculated one from the Materials Project"}, "ground_state": {"method": "r²SCAN", "program": "dft", "energy_above_hull_meV_per_atom": 33, "magnetic_order": "antiferromagnetic", "kind_of_order_is_decided_in_this_method": false}, "notes_on_the_results": {"notes": ["Those differ slightly, which adds to the error of any difference between the runs, and can by itself fail a check.", "Its energy isn't settled. It changes the moments of atoms over 5.5 Å away by up to 0.9 μB, so the supercell has left the crystal's magnetic state. In a supercell of 96 atoms that repeats every 11.7 Å, the calculation gave 2.16 eV for the vacancy, against ω-Ti (space group P6/mmm, lower in r²SCAN than its usual form). The vacancy is set against the supercell relaxed without it, which lies 0.03 eV under the undistorted crystal. The cell's net moment changed by 1.00 μB. A lone vacancy's energy in this crystal may be very different, so nothing here counts as a value. A learned potential (PET-OMat) gave DFT its first guess. Ten further starting structures for DFT had a new bond or two between the vacancy's anions, or one anion moved into the empty site. Those gave no clearly lower form.", "The remaining notes are on the crystal's structure and ground state.", "The magnetic order is undecided, since the states that were compared may fill their orbitals differently.", "In its magnetic order, a distortion shifts atoms by up to 0.01 Å, which is averaged out in the structure that is given.", "Calculated moments can open a gap as narrow as this crystal's in one that is really a metal, as r²SCAN's do in TaSe₂, though a real gap may also be wider."]}, "run_times": {"this_property": ["The learned potential PET-OMat, relaxations of a supercell with a vacancy (95 atoms, 1 defect position): 45 s on 16 vCPUs (AMD EPYC).", "r²SCAN relaxation in a fixed cell, 11 runs (95 atoms, 9 k-points, spin-polarised): from 6.1 min (6 steps) to 16 min (12 steps) on 16 vCPUs (AMD EPYC), summing to 2.2 h.", "r²SCAN single point, 25 runs (spin-polarised): from 42 s (48 atoms, 18 k-points) to 11 min (96 atoms, 24 k-points) on 16 vCPUs (AMD EPYC), summing to 66 min.", "r²SCAN relaxation in a fixed cell, with its SCF unconverged (96 atoms, 9 k-points, spin-polarised, 1 step): 68 min on 16 vCPUs (AMD EPYC).", "r²SCAN relaxation in a fixed cell (96 atoms, 9 k-points, spin-polarised, 8 steps): 3.0 h on 32 vCPUs (AMD EPYC).", "Together these used 167 vCPU-hours.", "Its runs, timed or not, include those on the perfect crystal, but not any shared ones behind its element's energy."]}}